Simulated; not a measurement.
{"formula": "C25H25BrO5", "space_group": "P1", "property": "effective masses", "method": {"name": "r²SCAN+rVV10 without spin–orbit coupling or phonons, as the bare bands' conductivity masses, averaged over each edge's carriers at 300 K", "program": "The DFT code and BoltzTraP2 26.3.1"}, "notes": ["A carrier's mass is the harmonic mean over directions.", "The distance to the next band is the least at one k-point, among the states within 0.1 eV of the edge.", "A density-of-states mass gives the effective density of states at 300 K, and can lie under the conductivity mass where a band isn't parabolic.", "Values are capped at 50 mₑ. A heavier mass is only rough, and the interpolation's noise can make it far too light.", "Coordinates of k are in the reciprocal axes of the conventional cell.", "The remaining notes are on the crystal's structure and ground state.", "In a crystal of molecules, the gap in r²SCAN+rVV10 was typically 35 to 45% narrower than by G₀W₀ in our tests."], "values": {"electron_mass_mₑ": "over 50", "electron_masses_by_direction_mₑ": {"at 10° from b": 28, "at 16° from [1−11]": "over 50", "at 26° from [10−1]": "over 50"}, "electron_density_of_states_mass_mₑ": 13, "effective_density_of_conduction_states_at_300_K_per_cm3": 1.2e+21, "conduction_bottom_at": "zone-boundary point k = (0.5, 0.5, 0)", "distance_to_the_next_conduction_band_eV": 0.29, "hole_mass_mₑ": 23, "hole_masses_by_direction_mₑ": {"at 11° from [11−1]": 9.4, "at 19° from [1−1−1]": "over 50", "at 21° from [101]": "over 50"}, "hole_density_of_states_mass_mₑ": 13, "effective_density_of_valence_states_at_300_K_per_cm3": 1.1e+21, "valence_top_at": "zone-boundary point k = (0.5, 0.5, 0.5)", "distance_to_the_next_valence_band_eV": 0.06}, "structure": {"cell": {"a": 6.301, "b": 9.679, "c": 9.964, "alpha": 69.32, "beta": 75.98, "gamma": 79.95}, "sites": [["C", "1a", 0, 0, 0], ["C", "1a", -0.0109, 0.7378, 0.8104], ["C", "1a", 0.0141, 0.5066, 0.7696], ["C", "1a", 0.0394, 0.8022, 0.2413], ["C", "1a", 0.0724, 0.9441, 0.8666], ["C", "1a", 0.1809, 0.6887, 0.8669], ["C", "1a", 0.2074, 0.0567, 0.7383], ["C", "1a", 0.2022, 0.4559, 0.8311], ["C", "1a", 0.2427, 0.8048, 0.907], ["C", "1a", 0.2551, 0.2697, 0.4269], ["C", "1a", 0.2889, 0.5473, 0.8799], ["C", "1a", 0.3224, 0.0297, 0.3742], ["C", "1a", 0.3545, 0.1093, 0.4733], ["C", "1a", 0.5942, 0.0913, 0.4855], ["C", "1a", 0.6275, 0.7136, 0.28], ["C", "1a", 0.6994, 0.8349, 0.1612], ["C", "1a", 0.7049, 0.1891, 0.8869], ["C", "1a", 0.7365, 0.4446, 0.1354], ["C", "1a", 0.7636, 0.638, 0.3785], ["C", "1a", 0.8455, 0.1404, 0.9784], ["C", "1a", 0.8611, 0.2277, 0.0722], ["C", "1a", 0.8975, 0.889, 0.8176], ["C", "1a", 0.9088, 0.8779, 0.1375], ["C", "1a", 0.9048, 0.6466, 0.7595], ["C", "1a", 0.9689, 0.6822, 0.3625], ["H", "1a", 0.0716, 0.6246, 0.4425], ["H", "1a", 0.0798, 0.2739, 0.4298], ["H", "1a", 0.1509, 0.0257, 0.0179], ["H", "1a", 0.1489, 0.0371, 0.3713], ["H", "1a", 0.1992, 0.8385, 0.226], ["H", "1a", 0.2786, 0.3285, 0.4966], ["H", "1a", 0.277, 0.3447, 0.8389], ["H", "1a", 0.3329, 0.3256, 0.3141], ["H", "1a", 0.3865, 0.9132, 0.4127], ["H", "1a", 0.4094, 0.081, 0.2627], ["H", "1a", 0.4359, 0.5113, 0.9264], ["H", "1a", 0.4672, 0.678, 0.2955], ["H", "1a", 0.6199, 0.1494, 0.5551], ["H", "1a", 0.5885, 0.8951, 0.0874], ["H", "1a", 0.6156, 0.539, 0.1048], ["H", "1a", 0.601, 0.2915, 0.8815], ["H", "1a", 0.65, 0.9735, 0.529], ["H", "1a", 0.6951, 0.1354, 0.3769], ["H", "1a", 0.6876, 0.1308, 0.8161], ["H", "1a", 0.7085, 0.3913, 0.2537], ["H", "1a", 0.7423, 0.8799, 0.896], ["H", "1a", 0.7566, 0.6825, 0.7141], ["H", "1a", 0.9023, 0.4792, 0.0966], ["H", "1a", 0.8622, 0.9629, 0.7124], ["H", "1a", 0.9518, 0.4333, 0.7307], ["O", "1a", 0.2237, 0.0261, 0.6162], ["O", "1a", 0.2947, 0.1522, 0.7509], ["O", "1a", 0.3985, 0.8002, 0.9609], ["O", "1a", 0.7084, 0.3444, 0.0645], ["O", "1a", 0.9995, 0.198, 0.1468], ["Br", "1a", 0.6587, 0.4722, 0.5393]], "relaxed_in": "r²SCAN+rVV10", "starting_structure": "a measured one from the Crystallography Open Database"}, "ground_state": {"method": "r²SCAN+rVV10", "program": "dft", "energy_above_hull_meV_per_atom": 193, "magnetic_order": "none"}, "notes_on_the_results": {"notes": ["Electrons, whose edge lies at the zone-boundary point k = (0.5, 0.5, 0): 27.8 mₑ at 10° from b, 80 at 16° from [1−11] and 120 at 26° from [10−1], with a harmonic mean of 53. Their density-of-states mass, with all bands and valleys, is 13.4 mₑ. At the edge's own wavevector, the next band lies 0.37 eV higher. Among the states within 0.1 eV of the edge, that vertical distance falls to about 0.29 eV.", "Holes, whose edge lies at the zone-boundary point k = (0.5, 0.5, 0.5): 9.37 mₑ at 11° from [11−1], 51 at 19° from [1−1−1] and 190 at 21° from [101], with a harmonic mean of 22.8. Their density-of-states mass, with all bands and valleys, is 12.8 mₑ. At the edge's own wavevector, the next band lies 0.16 eV lower. Among the states within 0.1 eV of the edge, that vertical distance falls to about 0.06 eV.", "The remaining notes are on the crystal's structure and ground state.", "Its volume ends 5% smaller than in the measured structure from which it began. The calculation leaves out thermal and zero-point expansion."], "on_the_method": {"known_error": "We have no test on crystals of molecules or on bands as narrow as its electrons' and holes', whose masses depend strongly on the functional, and whose real carriers often hop as small polarons."}}, "run_times": {"this_property": ["r²SCAN+rVV10 single point with band energies, 4 runs (56 atoms, 24 k-points): from 31 s (bands at 58 k-points) to 87 s (bands at 320 k-points) on 16 vCPUs (AMD EPYC), summing to 3.9 min.", "BoltzTraP2, band interpolation and Boltzmann transport (56 atoms, 5 bands, 181 irreducible k-points): 3 s on 4 vCPUs (Intel Xeon).", "Together these used 63 vCPU-minutes."]}}